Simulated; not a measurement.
{"material": "amorphous SiO₂/largely crystalline HfO₂ with an oxide layer of 75% V and 25% Tc", "family": "dipole layers between amorphous silica and largely crystalline hafnia", "design": {"dopant": "Tc", "codopant": "V", "share": 75}, "added_cations_1e14_per_cm2": {"Tc": 1.81, "V": 5.44}, "method": "Learned potentials made this structure. NEP89 quenched the two films, and PET-MAD relaxed them, and then, with every mass set to 25 u, melted the middle of the stack at 5000 K, held it at 3200 K for 4.5 ps, cooled it to 1400 K in 9 ps and then to 100 K, and relaxed it. r²SCAN at 500 eV (PAW, Γ point, dipole correction) then relaxed it for up to 12 steps, towards 0.12 eV/Å. Atoms tagged 0 stayed where the potentials put them, and those tagged 2 moved as one body. The undoped stacks' and crystalline oxides' values were calculated beforehand in the DFT code, with the same PAW files. A threshold shift is the vacuum step of a blank, which is the same stack with a layer of HfO₂, less this stack's. In trials with Tc alone, no chain of bonds joined the silica to the hafnia in 8 of 11 cells. The shift of such a cell is that of two separate faces with the oxide between them, and not of a bonded gate stack.", "check_against_measurements": "This method missed its check: for six elements, differences between mean shifts were 0.32 V off, where 0.25 was allowed and predicting no change gives 0.44. That supports a large change's direction, and not its size. The other quantities are unchecked. No measured shift was compared for Tc. No measured shift was compared for V.", "limits": "There is no silicon channel, gate metal or fixed charge, and the layer was put at the interface by hand. The potentials have no explicit long-range electrostatics. PET-MAD's energies favour large dipoles more than r²SCAN's do, so it probably exaggerates differences between layers. The slab's free faces can set its gap. The melt's height is fixed by an assumed volume for each oxide, which the added thickness mostly repeats.", "note": "This is one small glass. Its step scatters from glass to glass by 0.6 to 1.2 V, depending on the layer, so only the mean of many is a prediction. A state's shares are as the DFT code divides it among the atoms, and another division would give other shares.", "zero_of_the_shifts": "The blank only adds HfO₂ to HfO₂, which should shift nothing, yet its vacuum step lies 0.26 ± 0.05 V from that of the stack with no layer, for an unknown cause. So the zero of these shifts is unsure by about that much, and those from the blank were mostly more negative than the measured ones. This layer's mean shift is negative from the blank and positive from the stack with no layer, so the calculation doesn't show which way it moves a threshold.", "r2SCAN": {"vacuum_step_hafnia_less_silica_eV": -0.743, "slab_gap_eV": 1.067, "highest_filled_state_shares": {"O": 0.93, "Si": 0.0, "Hf": 0.07, "V": 0.0, "Tc": 0.0}, "lowest_empty_state_shares": {"O": 0.47, "Si": 0.0, "Hf": 0.01, "V": 0.05, "Tc": 0.47}, "threshold_shift_V": -0.653, "largest_force_left_eV_per_angstrom": 0.234, "dopants": {"Tc": {"effective_coordination_number": 3.98, "oxygen_bond_angstrom": 1.732, "share_of_its_oxygens_on_Si": 0.0, "share_of_its_oxygens_on_Hf": 0.25}, "V": {"effective_coordination_number": 3.84, "oxygen_bond_angstrom": 1.729, "share_of_its_oxygens_on_Si": 0.12, "share_of_its_oxygens_on_Hf": 0.75}}, "Si_O_Si_bridges": 45, "oxygens_on_one_Si": 6, "O_O_bonds": 0}, "structure_from_the_learned_potentials": {"cell_angstrom": [10.5, 10.5, 31.0], "elements": "O O Si O Si O O O O O Si Si O O O O O O O Si O O Si O O O O O Si O O O O Si O Si O Si O O Si O O O Si O O O Si O Si Si Si Si Si O O O O O O O O O Si Si Si Si O Si O Si O O O Hf O O O O O O O Hf Hf O O O O O Hf Hf O O O O O O Hf Hf O O Hf O Hf O O Hf Hf O Hf Hf O O Hf O Hf O O Hf O O O O O O Hf O Hf O O Hf O O O Hf O Hf Hf O O Hf Hf O O O O V O O O O Tc O O V O O O O O V O O O O O V V O Tc O V O", "tags": "111011001000011111000100110010101011101010011011010000000011000001111111212212121112222111212211112111111221122112221222212122221122111211222112111111111111111111111111111111", "positions_angstrom": [[2.092, 3.295, 12.04], [10.237, 4.686, 9.79], [2.055, 0.597, 9.772], [2.556, 7.418, 8.962], [1.065, 2.041, 12.082], [7.715, 3.608, 16.484], [2.048, 0.667, 8.135], [3.734, 3.728, 6.202], [1.656, 9.554, 10.083], [0.396, 8.59, 7.918], [4.088, 7.032, 8.612], [5.14, 9.681, 7.083], [4.251, 5.845, 7.525], [10.23, 2.56, 12.82], [5.109, 10.475, 12.193], [7.968, 4.074, 12.698], [0.18, 7.355, 10.154], [0.864, 5.62, 11.954], [7.866, 5.01, 7.813], [4.957, 4.532, 6.886], [5.914, 10.472, 8.285], [8.161, 0.056, 9.584], [1.022, 4.642, 8.776], [4.654, 8.32, 7.822], [6.034, 1.61, 10.32], [6.377, 8.911, 10.486], [7.579, 8.41, 8.114], [7.849, 2.363, 8.552], [8.602, 2.566, 12.838], [9.134, 9.117, 6.041], [1.78, 5.095, 16.791], [1.551, 3.405, 7.864], [7.14, 4.296, 10.185], [1.189, 8.236, 9.266], [9.254, 7.445, 14.539], [10.226, 5.974, 10.838], [4.412, 7.894, 11.937], [7.139, 3.821, 8.632], [3.586, 5.417, 11.986], [9.204, 5.132, 5.67], [2.185, 4.788, 11.474], [6.347, 9.361, 6.008], [3.873, 10.435, 6.41], [2.25, 4.858, 9.834], [5.666, 8.976, 11.972], [7.524, 7.031, 5.926], [6.19, 5.929, 12.005], [0.937, 1.528, 10.527], [2.306, 0.413, 6.552], [3.484, 1.072, 10.426], [7.704, 5.474, 6.264], [7.001, 9.549, 9.108], [0.225, 5.644, 6.057], [2.143, 3.384, 6.322], [7.676, 8.526, 6.488], [5.615, 3.677, 8.103], [6.231, 4.824, 5.858], [2.024, 1.841, 5.818], [4.908, 6.449, 9.844], [8.331, 1.873, 11.386], [0.423, 7.21, 5.601], [0.58, 5.734, 7.651], [1.295, 9.807, 5.886], [1.266, 4.502, 5.493], [0.193, 8.676, 6.326], [4.74, 6.397, 11.432], [7.505, 5.088, 11.536], [7.627, 1.53, 9.987], [8.718, 6.148, 11.355], [4.817, 1.329, 11.344], [2.66, 9.472, 14.688], [1.794, 0.285, 14.454], [9.25, 6.925, 23.672], [10.449, 3.63, 18.329], [7.501, 9.678, 25.446], [5.753, 8.389, 25.066], [4.027, 0.424, 21.89], [2.255, 4.405, 23.483], [7.127, 8.459, 15.727], [4.005, 1.995, 25.505], [9.322, 8.702, 17.04], [0.399, 1.047, 17.559], [0.577, 0.232, 21.8], [9.257, 3.146, 25.071], [0.502, 0.561, 23.972], [5.759, 4.397, 23.486], [0.506, 1.995, 25.5], [3.261, 7.92, 18.377], [7.502, 0.071, 21.779], [7.064, 3.682, 19.29], [9.251, 8.39, 25.065], [0.735, 1.408, 19.589], [3.998, 9.679, 25.44], [7.502, 7.238, 25.493], [2.287, 0.234, 19.702], [6.035, 7.944, 20.231], [4.219, 3.229, 20.24], [5.203, 5.514, 19.328], [7.502, 5.806, 23.966], [3.866, 7.016, 20.062], [0.44, 6.903, 18.602], [1.226, 2.878, 20.754], [6.596, 4.896, 17.834], [1.333, 9.104, 17.177], [1.984, 4.541, 21.416], [4.0, 7.24, 25.492], [4.003, 4.435, 25.438], [2.431, 9.724, 21.381], [5.792, 4.278, 21.217], [0.498, 9.681, 25.437], [4.001, 5.808, 23.966], [5.892, 7.037, 14.627], [4.068, 8.439, 21.483], [7.507, 1.993, 25.507], [4.003, 0.561, 23.978], [0.504, 4.436, 25.434], [3.802, 2.016, 16.491], [5.756, 9.648, 23.488], [2.253, 6.928, 23.668], [5.757, 3.144, 25.073], [2.255, 1.676, 23.684], [7.074, 6.152, 16.141], [5.752, 6.922, 23.676], [9.166, 1.093, 19.995], [2.25, 9.651, 23.482], [9.255, 4.4, 23.483], [2.256, 3.147, 25.068], [5.756, 1.672, 23.691], [3.296, 8.962, 16.548], [6.661, 2.59, 21.478], [9.253, 1.676, 23.687], [7.504, 0.558, 23.979], [0.596, 5.682, 21.88], [6.474, 8.406, 13.24], [4.189, 0.164, 16.909], [2.252, 8.392, 25.062], [8.694, 0.682, 16.313], [5.612, 9.791, 21.339], [0.502, 5.81, 23.961], [7.507, 4.434, 25.441], [9.247, 9.651, 23.486], [7.228, 1.702, 19.815], [9.327, 9.889, 21.252], [0.503, 7.24, 25.488], [2.283, 1.471, 15.424], [7.761, 6.362, 18.797], [0.252, 10.441, 14.968], [7.46, 6.979, 20.348], [4.394, 7.546, 15.632], [10.457, 9.413, 19.553], [2.633, 5.238, 19.497], [5.571, 4.97, 14.265], [8.556, 7.468, 16.045], [8.646, 7.993, 20.941], [3.489, 3.521, 14.732], [3.663, 3.962, 18.836], [1.932, 7.925, 20.498], [7.974, 1.971, 14.191], [4.805, 3.873, 17.404], [10.448, 3.548, 15.585], [4.826, 2.568, 12.437], [1.15, 8.29, 18.844], [7.212, 5.742, 21.578], [2.711, 2.698, 18.144], [3.984, 5.518, 21.759], [9.492, 5.924, 16.742], [6.778, 1.562, 17.533], [10.162, 10.417, 16.59], [4.938, 3.41, 14.042], [5.861, 0.325, 19.715], [0.182, 4.56, 16.9], [5.588, 2.243, 15.283], [7.362, 2.042, 16.041], [1.708, 0.814, 12.927]]}, "structure_after_r2SCAN": {"cell_angstrom": [10.5, 10.5, 31.0], "elements": "O O Si O Si O O O O O Si Si O O O O O O O Si O O Si O O O O O Si O O O O Si O Si O Si O O Si O O O Si O O O Si O Si Si Si Si Si O O O O O O O O O Si Si Si Si O Si O Si O O O Hf O O O O O O O Hf Hf O O O O O Hf Hf O O O O O O Hf Hf O O Hf O Hf O O Hf Hf O Hf Hf O O Hf O Hf O O Hf O O O O O O Hf O Hf O O Hf O O O Hf O Hf Hf O O Hf Hf O O O O V O O O O Tc O O V O O O O O V O O O O O V V O Tc O V O", "tags": "111011001000011111000100110010101011101010011011010000000011000001111111212212121112222111212211112111111221122112221222212122221122111211222112111111111111111111111111111111", "positions_angstrom": [[2.203, 3.344, 11.986], [10.263, 4.67, 9.816], [2.097, 0.577, 9.756], [2.556, 7.418, 8.962], [1.188, 2.095, 12.024], [8.194, 3.397, 16.336], [2.048, 0.667, 8.135], [3.734, 3.728, 6.202], [1.649, 9.552, 10.088], [0.396, 8.59, 7.918], [4.088, 7.032, 8.612], [5.14, 9.681, 7.083], [4.251, 5.845, 7.525], [10.347, 2.639, 12.72], [5.16, 10.491, 12.215], [7.966, 3.97, 12.682], [0.175, 7.349, 10.149], [0.94, 5.65, 11.947], [7.866, 5.01, 7.813], [4.957, 4.532, 6.886], [5.914, 10.472, 8.285], [8.203, 0.026, 9.533], [1.022, 4.642, 8.776], [4.654, 8.32, 7.822], [6.115, 1.555, 10.324], [6.389, 8.924, 10.474], [7.579, 8.41, 8.114], [7.849, 2.363, 8.552], [8.733, 2.516, 12.738], [9.134, 9.117, 6.041], [2.186, 5.225, 16.49], [1.551, 3.405, 7.864], [7.145, 4.307, 10.182], [1.189, 8.236, 9.266], [9.502, 7.602, 14.334], [10.273, 5.967, 10.856], [4.541, 7.903, 12.029], [7.139, 3.821, 8.632], [3.65, 5.464, 11.949], [9.204, 5.132, 5.67], [2.257, 4.836, 11.438], [6.347, 9.361, 6.008], [3.873, 10.435, 6.41], [2.273, 4.899, 9.8], [5.769, 9.016, 11.988], [7.524, 7.031, 5.926], [6.278, 5.966, 12.006], [1.025, 1.57, 10.483], [2.306, 0.413, 6.552], [3.559, 0.988, 10.358], [7.704, 5.474, 6.264], [7.001, 9.549, 9.108], [0.225, 5.644, 6.057], [2.143, 3.384, 6.322], [7.676, 8.526, 6.488], [5.615, 3.677, 8.103], [6.231, 4.824, 5.858], [2.024, 1.841, 5.818], [4.945, 6.507, 9.848], [8.476, 1.853, 11.288], [0.423, 7.21, 5.601], [0.58, 5.734, 7.651], [1.295, 9.807, 5.886], [1.266, 4.502, 5.493], [0.193, 8.676, 6.326], [4.812, 6.438, 11.433], [7.556, 5.039, 11.543], [7.687, 1.497, 9.948], [8.782, 6.086, 11.428], [4.857, 1.304, 11.299], [2.737, 9.258, 14.336], [2.087, 0.212, 14.291], [9.691, 7.054, 23.281], [10.945, 3.72, 18.077], [7.942, 9.806, 25.054], [6.194, 8.517, 24.675], [4.473, 0.489, 21.497], [2.696, 4.534, 23.091], [7.346, 8.328, 15.654], [4.446, 2.124, 25.113], [9.603, 8.621, 16.879], [0.816, 1.144, 17.303], [1.032, 0.343, 21.391], [9.698, 3.275, 24.679], [0.943, 0.69, 23.58], [6.2, 4.525, 23.094], [0.947, 2.124, 25.108], [3.461, 7.865, 18.001], [7.937, 0.218, 21.381], [7.508, 3.724, 18.983], [9.692, 8.518, 24.673], [1.216, 1.517, 19.334], [4.439, 9.808, 25.049], [7.943, 7.366, 25.101], [2.718, 0.266, 19.316], [6.422, 8.067, 19.704], [4.753, 3.288, 19.888], [5.683, 5.608, 18.954], [7.943, 5.935, 23.574], [4.321, 7.055, 19.649], [0.737, 6.887, 18.382], [1.746, 2.962, 20.479], [7.03, 4.85, 17.466], [1.544, 9.142, 16.88], [2.423, 4.686, 21.045], [4.441, 7.368, 25.1], [4.443, 4.563, 25.046], [2.883, 9.79, 21.006], [6.248, 4.396, 20.864], [0.939, 9.809, 25.045], [4.442, 5.937, 23.574], [6.179, 6.911, 14.368], [4.509, 8.509, 21.041], [7.948, 2.122, 25.116], [4.444, 0.69, 23.587], [0.945, 4.564, 25.042], [4.46, 1.711, 16.382], [6.197, 9.776, 23.096], [2.694, 7.056, 23.277], [6.198, 3.272, 24.681], [2.696, 1.804, 23.292], [7.469, 5.981, 15.729], [6.193, 7.05, 23.284], [9.643, 1.211, 19.682], [2.691, 9.78, 23.091], [9.696, 4.529, 23.091], [2.696, 3.276, 24.677], [6.197, 1.801, 23.299], [3.535, 8.825, 16.163], [7.215, 2.766, 21.252], [9.694, 1.804, 23.295], [7.945, 0.687, 23.588], [1.019, 5.802, 21.488], [6.704, 8.466, 13.163], [4.67, -0.21, 16.655], [2.692, 8.52, 24.67], [8.95, 0.626, 16.417], [6.05, 9.858, 20.953], [0.943, 5.939, 23.569], [7.948, 4.562, 25.049], [9.688, 9.779, 23.094], [7.699, 1.813, 19.643], [9.76, 9.996, 20.887], [0.944, 7.368, 25.096], [2.877, 1.131, 15.33], [8.16, 6.465, 18.281], [0.517, 10.549, 14.886], [7.836, 7.091, 19.844], [4.678, 7.404, 15.365], [10.851, 9.479, 19.2], [3.102, 5.266, 19.104], [5.652, 4.915, 14.143], [8.839, 7.452, 15.854], [8.967, 8.148, 20.458], [3.625, 3.406, 14.76], [4.103, 3.949, 18.476], [2.324, 7.965, 20.187], [8.235, 1.744, 14.05], [5.236, 3.887, 17.1], [11.013, 3.455, 15.361], [4.792, 2.598, 12.284], [1.505, 8.254, 18.584], [7.633, 5.907, 21.124], [3.194, 2.634, 17.866], [4.421, 5.652, 21.354], [9.917, 5.884, 16.318], [6.6, 1.561, 17.082], [10.589, 10.398, 16.524], [4.99, 3.365, 13.918], [6.299, 0.486, 19.398], [0.639, 4.573, 16.597], [5.868, 2.174, 14.889], [7.74, 1.857, 15.86], [1.881, 0.888, 12.842]]}, "run_times": ["melt and quench of 2 cells with the learned potential PET-MAD, 64 runs (174 atoms): 2,580 to 5,944 s each on 4 vCPUs (AMD EPYC, Intel Xeon).", "r²SCAN relaxation, 127 runs (174 atoms): 127 to 1,290 s each on 16 vCPUs (AMD EPYC, Intel Xeon).", "HSE06 single point, 4 runs (174 atoms): 1,443 to 2,003 s each on 16 vCPUs (Intel Xeon)."]}